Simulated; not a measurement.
{"formula": "Sc6Co5Cu", "space_group": "Immm", "property": "magnetic ground state among collinear orders", "method": {"name": "r²SCAN", "program": "dft", "known_error": "On metals of V to Ni other than oxides and halides in our tests, it told rightly whether a magnet has a net moment or is an antiferromagnet in 82 of 96, made strong magnets' net moments 14% too large on average, and gave moments to 13 of 22 that have no magnetic order. Its competing phases and elements may have used any of our builds. Put on one zero, their energies agreed within 0.13 meV per atom in nine of ten, but about one magnetic run in fifty ended in another state."}, "notes": ["The moments are spins alone, and a site's is that within a sphere whose radius is about 0.4 of its atom's shortest bond.", "A label such as Sc1 counts that element's sites, in the structure's order.", "The polarisation is averaged over about 0.1 eV.", "Moments that are too large can reverse the polarisation's sign, as they do in iron.", "r²SCAN puts the magnetic metals Cr, Fe and Co too low in energy beside many of their compounds, so one that has been made can seem unstable, most of all where that element is among its competing phases.", "In our tests r²SCAN made most magnetic metals' net moments too large, a few by over half. A weak moment can be several times too large, and even a large one may not be real."], "caution": "Some of these results are doubtful; see the notes after them.", "structure": {"cell": {"a": 4.479, "b": 6.347, "c": 13.397}, "sites": [["Sc", "4g", 0, 0.241, 0], ["Sc", "8l", 0, 0.2547, 0.3299], ["Co", "2b", 0, 0.5, 0.5], ["Co", "4i", 0, 0, 0.1661], ["Co", "4j", 0.5, 0, 0.3345], ["Cu", "2c", 0.5, 0.5, 0]], "relaxed_in": "r²SCAN", "starting_structure": "a calculated one from the Alexandria database"}, "values": {"magnetic_order": "ferromagnetic", "kind_of_order_is_decided_in_this_method": true, "net_moment_μB_per_formula_unit": 2.27, "magnetisation_T": 0.14, "site_moments_μB": {"Sc1": -0.28, "Sc2": -0.31, "Co1": 1.27, "Co2": 1.26, "Co3": 1.29}, "spin_polarisation_at_fermi_level_percent": 38, "list_of_orders": [{"order": "parallel spins", "energy_meV_per_magnetic_atom": 0}, {"order": "spins opposed in none of the Co1–Co2 pairs at 3.16 Å, half of the Co2–Co3 pairs at 3.18 Å and none of the Co3–Co3 pairs at 4.44 Å", "energy_meV_per_magnetic_atom": 36}, {"order": "spins opposed in half of the Co1–Co2 pairs at 3.16 Å, 1/4 of the Co2–Co3 pairs at 3.18 Å and all of the Co3–Co3 pairs at 4.44 Å", "energy_meV_per_magnetic_atom": 45}]}, "ground_state": {"method": "r²SCAN", "program": "dft", "energy_above_hull_meV_per_atom": 3}, "notes_on_the_results": {"notes": ["By their coarse meshes of k-points, the list's energies can be several meV off.", "The opposed moments on Sc are too small to count in the order's name, and over 0.5 μB they would make it ferrimagnetic.", "This is the lowest state found from 25 collinear starts. The list's distances and energies, per Co, are from rougher runs with fewer k-points, on the structure relaxed from parallel spins. With the two compared states relaxed and with the full k-points, the best other state lies 36 meV per Co higher. The list leaves out further states, from +55 up."]}}